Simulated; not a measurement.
{"formula": "HfF4", "space_group": "I4_1/amd", "property": "band gap", "method": {"name": "HSE06, without phonons or spin–orbit coupling, but for the values that name the coupling", "program": "dft"}, "notes": ["HSE06's band edges were sought on its k-mesh, at points where the ground state's bands lie at or near their edges, and where its own levels pointed to a narrower gap. So a place that symmetry doesn't fix is usually taken from those bands, and is only rough.", "The change that spin–orbit coupling makes to the gap is from HSE06 made self-consistent with it.", "Coordinates of k are in the reciprocal axes of the conventional cell."], "values": {"band_gap_eV": 9.06, "gap_type": "indirect, but nearly direct", "valence_top_at": "Γ", "conduction_bottom_at": "near k = (0.14, 0.14, 0)", "least_direct_gap_eV": 9.07, "least_direct_gap_at": "Γ", "band_gap_with_spin_orbit_eV": 9.05, "least_direct_gap_with_spin_orbit_eV": 9.06}, "structure": {"origin_choice": 2, "cell": {"a": 6.492, "c": 5.646}, "sites": [["Hf", "4a", 0, 0.75, 0.125], ["F", "16h", 0, 0.0607, 0.1916]], "relaxed_in": "r²SCAN", "starting_structure": "a calculated one from the Open Quantum Materials Database"}, "ground_state": {"method": "r²SCAN", "program": "dft", "energy_above_hull_meV_per_atom": 49, "band_gap_eV": 7.44, "band_gap_with_spin_orbit_eV": 7.43, "magnetic_order": "none"}, "notes_on_the_results": {"notes": ["At their nearest, the two edges' k-points lie 0.20 Å⁻¹ apart.", "The remaining notes are on the crystal's structure and ground state.", "The crystal's relaxation began in space group I-42d with 10 atoms in the primitive cell, and ended within 0.03 Å of the higher symmetry of space group I4_1/amd.", "The crystal lies 49 meV per atom above another structure of this formula, one built by analogy with a form of ZrF₄, in space group P4_2/m.", "Another structure of this formula, a measured one (COD 1539700) in space group C2/c, lies 43 meV per atom below the crystal."], "on_the_method": {"known_error": "In our tests on 19 halides to which it gave over 6 eV, HSE06 was 2 eV narrower than the measured gap on average."}}, "run_times": {"this_property": ["HSE06 single point with band energies, 2 runs (10 atoms): 11 s (45 k-points, bands at 5 k-points) and 11 s (3×3×3 k-mesh, bands at 1 k-point) on 16 vCPUs (AMD EPYC).", "HSE06+SOC single point with band energies (10 atoms, 3×3×3 k-mesh, bands at 1 k-point): 27 s on 16 vCPUs (AMD EPYC).", "Together these used 13 vCPU-minutes."]}}